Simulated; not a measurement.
{"formula": "BiAlO3", "space_group": "Pmc2_1", "property": "relaxed structure and formation energy", "method": {"name": "r²SCAN", "program": "dft", "known_error": "On oxides and halides in our tests, it missed measured formation enthalpies by 0.07 eV per atom and volumes by 1% on average. Its competing phases and elements may have used any of our builds. Put on one zero, their energies agreed within 0.13 meV per atom in nine of ten, but about one magnetic run in fifty ended in another state."}, "notes": ["DFT took every step of the relaxation. No distortion of lower symmetry was looked for, except any that an order of spins or orbitals brings, so the crystal may be unstable against one.", "The values with spin–orbit coupling rest on a further run, with no atom moved. All the others leave it out. In our tests on four compounds of Pb, formation energies lay 0.12 eV per atom below measured enthalpies on average without the coupling, and 0.03 below with it.", "The hull is built from a list of measured and predicted phases of these elements, in the same method. Most of those were relaxed by a learned potential and then loosely by DFT, which in a few left the potential's cell as it was.", "Without spin–orbit coupling, which lowers free atoms of Tl, Pb, Bi and Po, the cohesive energy is too high.", "A label such as O1 counts that element's sites, in the structure's order.", "The formation energy is relative to rhombohedral Bi, fcc Al and O₂ molecules.", "With spin–orbit coupling a gap in r²SCAN is usually too narrow, so it needn't be nearer the real one than the gap without."], "caution": "Some of these results are doubtful; see the notes after them.", "values": {"formation_energy_eV_per_atom": -2.258, "energy_above_hull_meV_per_atom": 59, "cohesive_energy_eV_per_atom": 5.14, "band_gap_eV": 2.99, "gap_is_direct": false, "least_direct_gap_eV": 3.37, "density_g_per_cm3": 8.06, "volume_Å3_per_atom": 11.7, "magnetic_order": "none", "formation_energy_with_spin_orbit_eV_per_atom": -2.164, "band_gap_with_spin_orbit_eV": 2.65, "least_direct_gap_with_spin_orbit_eV": 3.03, "dimensions_of_bonding": 3, "is_polar": true, "nearest_neighbours_Å": {"Al–O": 1.8, "Bi–O": 2.21}, "neighbours": {"Bi": "8 O (6 at 2.21 to 2.52 and 2 at 2.98 Å) [3 more O at 3.24 to 3.34 Å]", "Al": "6 O (5 at 1.80 to 1.93 and 1 at 2.53 Å)", "O1": "2 Al at 1.87 Å (152° apart) and 2 Bi at 2.21 and 2.52 Å", "O2": "2 Al at 1.87 and 2.53 Å and 4 Bi (2 at 2.30 and 2 at 2.98 Å)", "O3": "2 Al at 1.80 and 1.93 Å (161° apart) and 2 Bi at 2.50 Å"}, "shortest_distances_of_other_pairs_Å": {"Bi–Al": 3.15, "Bi–Bi": 3.61, "Al–Al": 3.64}, "lowest_mixture_of_other_formulas": [{"formula": "Bi2Al4O9", "space_group": "Pbam", "share_of_atoms": 0.75, "formation_energy_eV_per_atom": -2.661, "structure_is_from": "the Materials Project"}, {"formula": "Bi2O3", "space_group": "P2_1/c", "share_of_atoms": 0.25, "formation_energy_eV_per_atom": -1.284, "structure_is_from": "the Materials Project"}], "energy_above_that_mixture_meV_per_atom": 59}, "measured": ["Measured on BiAlO3 (perovskite, R3c): density 8.201 g/cm³ (from unit-cell volume)."], "structure": {"cell": {"a": 3.637, "b": 5.593, "c": 5.75}, "sites": [["Bi", "2a", 0, 0.1952, 0], ["Al", "2b", 0.5, 0.2953, 0.4372], ["O", "2a", 0, 0.2381, 0.3819], ["O", "2b", 0.5, 0.0222, 0.6247], ["O", "2b", 0.5, 0.4635, 0.144]], "relaxed_in": "r²SCAN", "before_relaxation": {"source": "a calculated one from the Alexandria database", "space_group": "Pmc2_1", "cell": {"a": 3.647, "b": 5.701, "c": 5.834}, "sites": [["Bi", "2a", 0, 0.1826, 0], ["Al", "2b", 0.5, 0.3037, 0.4364], ["O", "2a", 0, 0.2414, 0.3815], ["O", "2b", 0.5, 0.0381, 0.6308], ["O", "2b", 0.5, 0.4508, 0.1332]]}}, "notes_on_the_results": {"notes": ["Through its 8 O, Bi shares faces with 4 Bi and 4 Al, and corners with 4 Bi and 4 Al. Through its 6 O, Al shares faces with 4 Bi, and corners with 4 Bi and 6 Al (Al–O–Al 152 to 170°).", "Started from a learned potential's guess instead, DFT relaxes the crystal into another form, which isn't clearly lower.", "Another structure of this formula, one built by analogy with a form of BiGaO₃, in space group Pcca, lies 13 meV per atom below the crystal. That structure has a formation energy of −2.271 eV per atom and 13.3 Å³ per atom, and is listed with 20 atoms in its primitive cell. On its own mesh of k-points, that structure's gap is 2.8 eV in r²SCAN.", "Another structure of this formula, a measured one (COD 4002369) in space group R3c, lies 6 meV per atom below the crystal.", "No moments survive from a start with parallel spins.", "The band gap is indirect, from the zone-boundary point k = (0.5, 0, 0) to a point near k = (0, 0.5, 0.45). The least direct gap lies at a point near k = (0, 0.5, 0.42). Here k is in the reciprocal axes of the conventional cell.", "Without spin–orbit coupling, a wide gap in r²SCAN of an oxide of Bi is typically within about 10% of the measured edge of absorption."]}, "run_times": {"relaxation_and_ground_state": ["The learned potential PET-MAD, first guess at the structure, which DFT may not use (10 atoms): 17 s on 4 vCPUs (AMD EPYC).", "r²SCAN single point, 4 runs (10 atoms): from 8 s (54 k-points) to 21 s (320 k-points) on 4 vCPUs (AMD EPYC), summing to 50 s.", "r²SCAN relaxation, 4 runs (10 atoms): from 11 s (72 k-points, 6 steps) to 20 s (72 k-points, 9 steps) on 4 vCPUs (AMD EPYC), summing to 62 s.", "r²SCAN relaxation (10 atoms, 350 k-points, 2 steps): 11 s on 16 vCPUs (AMD EPYC).", "r²SCAN single point with band energies, 4 runs (10 atoms, 72 k-points): from 6 s (bands at 20 k-points) to 13 s (bands at 112 k-points) on 4 vCPUs (AMD EPYC), summing to 33 s.", "r²SCAN+SOC single point with band energies (10 atoms, 54 k-points, bands at 16 k-points): 23 s on 4 vCPUs (AMD EPYC).", "r²SCAN+SOC single point with band energies (10 atoms, 54 k-points, with a search for the band edges over many further k-points): 10 s on 16 vCPUs (AMD EPYC).", "Together these used 18 vCPU-minutes."]}}